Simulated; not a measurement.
{"material": "amorphous Sn₇₂In₂₃Ga₅ oxide", "nominal_atomic_percent": {"Ga": 1.75, "In": 8.04, "O": 65.03, "Sn": 25.17}, "how_its_cells_were_made": "The learned potential PET-MAD-S 1.6 cooled 6 melts of about 101 atoms (starting temperature 3300 to 3800 K) at 72 to 250 K/ps, with its pressure corrected to DFT's, to 45% of their starting temperature, and then to 300 K in a few ps. VASP, in r²SCAN+rVV10 without spin, then relaxed each glass's atoms and volume at 0 K. Springs kept the hot anions from pairing. So fast a quench leaves more disorder than a real glass has, and the composition may really crystallise or unmix.", "cell": "Number 2 of 6. One cell's values scatter about the glass's.", "atoms_in_the_cell": {"Ga": 2, "In": 8, "O": 65, "Sn": 25}, "structure": {"method": "A learned potential's quench, last relaxed in r²SCAN+rVV10 by our DFT code.", "cubic_cell_side_angstrom": 10.892, "positions_angstrom": {"Ga": [[2.61, 5.91, 1.3], [3.67, 2.86, 10.43]], "In": [[9.14, 1.78, 4.64], [4.09, 5.39, 8.72], [4.7, 9.3, 3.52], [5.0, 9.43, 8.69], [10.38, 10.26, 6.59], [9.03, 3.02, 1.31], [10.36, 7.75, 8.62], [7.95, 9.06, 10.47]], "O": [[1.2, 6.52, 8.66], [5.43, 1.14, 5.77], [4.29, 10.32, 1.67], [3.68, 9.63, 6.9], [3.41, 7.58, 0.44], [2.9, 6.95, 3.05], [4.37, 4.24, 4.16], [1.15, 3.9, 8.01], [1.45, 1.43, 2.63], [2.65, 2.17, 5.05], [8.49, 0.09, 5.75], [4.45, 5.46, 1.57], [9.93, 8.32, 10.62], [7.31, 2.28, 2.43], [6.62, 5.25, 3.32], [7.52, 10.42, 1.19], [9.84, 2.93, 6.31], [5.72, 5.62, 10.02], [1.23, 10.66, 0.1], [5.89, 8.75, 10.45], [10.82, 1.14, 8.21], [7.86, 1.87, 7.91], [4.62, 3.32, 8.86], [0.17, 3.53, 0.3], [9.58, 8.39, 6.79], [7.77, 8.28, 4.56], [9.34, 5.2, 4.66], [1.66, 7.34, 5.79], [0.19, 9.25, 4.68], [1.85, 4.47, 2.62], [5.7, 0.57, 8.54], [2.33, 1.1, 7.28], [4.82, 1.92, 3.08], [2.16, 1.91, 9.8], [3.18, 5.6, 6.86], [9.61, 0.12, 3.19], [0.28, 0.92, 5.33], [6.36, 10.56, 3.5], [2.82, 4.73, 10.34], [7.47, 3.08, 5.27], [2.98, 2.58, 1.19], [7.37, 4.38, 8.15], [0.02, 6.63, 3.13], [9.99, 5.75, 7.25], [8.52, 10.38, 8.98], [0.92, 6.25, 0.57], [7.62, 6.78, 0.4], [1.04, 4.28, 5.27], [3.28, 9.98, 9.69], [0.76, 9.45, 8.08], [7.95, 7.47, 8.62], [1.47, 9.23, 2.32], [9.68, 5.58, 10.04], [4.72, 7.6, 4.94], [9.98, 1.24, 0.38], [7.31, 6.08, 5.9], [4.59, 7.4, 8.2], [8.82, 7.92, 2.34], [9.22, 5.12, 2.02], [6.43, 9.32, 7.01], [10.11, 2.85, 3.13], [5.7, 7.71, 2.49], [2.94, 10.22, 4.32], [5.39, 1.92, 0.08], [8.05, 2.78, 10.32]], "Sn": [[2.77, 9.46, 0.68], [3.57, 0.51, 5.84], [6.9, 0.38, 6.9], [7.7, 5.73, 9.55], [1.1, 1.77, 0.66], [5.92, 0.79, 1.7], [0.02, 4.64, 3.49], [0.95, 2.48, 6.52], [4.73, 6.13, 3.49], [6.16, 3.26, 3.83], [1.34, 7.86, 3.86], [7.7, 7.88, 6.62], [0.77, 10.78, 3.58], [6.36, 2.44, 9.2], [0.8, 4.88, 9.87], [9.23, 1.27, 9.4], [2.99, 2.88, 3.2], [8.14, 9.7, 3.06], [5.47, 7.05, 0.56], [9.86, 6.73, 0.96], [1.09, 5.59, 6.81], [8.57, 4.5, 6.46], [1.7, 0.09, 8.94], [3.53, 7.64, 6.55], [8.17, 6.46, 3.69]]}}, "density": {"method": "The volume that VASP's r²SCAN+rVV10 gave after the learned potential's quench.", "known_error": "It was 4% from the measured density (root mean square) in 45 oxide glasses and dense films.", "g_per_cm3": 6.51}, "thermal_conductivity": {"method": "Calculated by the harmonic theory of Allen and Feldman, in r²SCAN+rVV10 without spin, by our plane-wave PAW DFT code. That relaxed the cell's atoms again at its volume, to 0.003 eV/Å, and found its force constants by perturbation theory, at 500 eV and Γ. They were interpolated to 4×4×4 wavevectors, with the long-ranged forces of the Born charges. A mode's diffusivity sums its couplings to the others by the heat flux, and we gave that sum's delta function a Gaussian's standard deviation of 1.1 meV, which is four spacings of the lower half of the modes. The modes have Bose–Einstein statistics, and the structure is frozen at every temperature. Anharmonicity, the long free paths of sound waves, any electrons' heat and a film's interfaces are left out.", "known_error": "It usually reads low, and it failed its check on films. For about 55 bulk oxide glasses at room temperature, it gave a median 0.8 of the measured value, and 0.65 to 1.1 for eight in ten. About a quarter of those were measured as diffusivities, which we multiplied by our own heat capacities. For 19 oxide and nitride films the median was 0.8 too, but that range was 0.5 to 1.6, and it predicted the changes between one laboratory's films no better than assuming none. In–Zn and In–Ga–Zn oxides read 0.45 to 0.75, and no oxide of Hf or Zr could be checked. Other temperatures are nearly unchecked, and the cold values can be much lower still, as Si₃N₄'s was at 100 K.", "at_300_k_w_per_m_k": 0.764, "along_x_y_and_z_at_300_k_w_per_m_k": [0.759, 0.756, 0.778], "by_temperature_w_per_m_k": {"100 K": 0.406, "150 K": 0.544, "200 K": 0.643, "250 K": 0.714, "300 K": 0.764, "400 K": 0.827, "500 K": 0.861, "600 K": 0.882}}, "dielectric_response": {"method": "Perturbation theory in r²SCAN+rVV10 by our DFT code, on a shifted 2×2×2 mesh, with the ions' part from the harmonic modes at Γ. One soft mode can dominate that part in a cell.", "known_error": "These weren't themselves checked against measurements. In 356 oxide cells both constants were a median 2% above those of a method in VASP, whose static constant erred by about 25% against measured oxides. That one was 1.6 to 1.8 times too high for five of nine films with much La or Zr, and only 0.4 to 0.6 of the four highest measured constants, those of Nb₂O₅, SrTa₂O₆, LaLuO₃ and a bismuth borate.", "electronic_dielectric_constant": 4.24, "static_dielectric_constant": 14.1, "mean_born_charges_e": {"Ga": 3.26, "In": 3.33, "O": -2.07, "Sn": 4.04}}, "notes_on_the_results": {"remarks": ["1 of the 6 melts showed Bragg peaks at first, and ended amorphous only when cooled again, faster."]}, "run_times": ["r²SCAN+rVV10 relaxation, perturbation theory with a field and Allen–Feldman sums in our DFT code (100 atoms): 684 s on 16 vCPUs (AMD EPYC)."]}